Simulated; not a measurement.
{"formula": "Li4RhIrGa2", "space_group": "P-4m2", "property": "optical response and colour of a metal", "method": {"name": "r²SCAN", "program": "dft", "known_error": "In our tests on 21 metals, its reflectance near 633 nm missed the measured one by 4 percentage points in the median, but by 19 to 28 in copper, TiN and AuAl₂, and in an earlier test by 38 in VN."}, "notes": ["The spectrum is that of independent particles, without local fields or spin–orbit coupling. The free electrons' damping isn't calculated, but taken as 0.1 eV. The transitions between bands are smeared by 0.1 eV, and their lifetimes, which would smooth peaks and dips, are left out.", "A reflectance is a flat surface's at normal incidence, and the colour is that of its mirror reflection in daylight. They and ε are means over polarisations. The film is free-standing and has that mean ε, and the sunlight is AM1.5G. The sphere is far smaller than the wavelength, and a value for a range is a mean over photon energy.", "The lowest plasmon is taken as the first energy at which ε₁ rises through zero with an ε₂ under 2, or under 5 if that zero is sharp. The strongest peak of energy loss can lie far higher."], "structure": {"cell": {"a": 4.199, "c": 5.943}, "sites": [["Li", "1a", 0, 0, 0], ["Li", "1c", 0.5, 0.5, 0.5], ["Li", "2g", 0, 0.5, 0.2483], ["Rh", "1b", 0.5, 0.5, 0], ["Ir", "1d", 0, 0, 0.5], ["Ga", "2g", 0, 0.5, 0.7474]], "relaxed_in": "r²SCAN", "starting_structure": "a calculated one from the Open Quantum Materials Database"}, "values": {"unscreened_plasma_energy_of_free_electrons_eV": 6.1, "least_unscreened_plasma_energy_over_polarisations_eV": 5.92, "polarisation_of_plasmon_and_onset": "none, as they are those of the mean ε", "lowest_plasmon_eV": 5.87, "interband_onset_eV": null, "reflectance_percent": {"450 nm": 59, "550 nm": 65, "633 nm": 66, "650 nm": 66}, "permittivity_at_633_nm": {"ε1": -10, "ε2": 16}, "interband_ε2": {"0.5 eV": 46, "0.75 eV": 47, "1 eV": 32, "1.25 eV": 20, "1.5 eV": 16, "2 eV": 15, "3 eV": 7.9, "5 eV": 3.3}, "plasmonic_quality_−ε1/ε2_at_633_nm": 0.66, "colour_CIELAB": {"L*": 84, "a*": -1, "b*": 5, "C*": 5}, "sunlight_absorbed_by_an_opaque_piece_percent": 29, "daylight_through_a_10_nm_film_percent": 30, "width_of_hyperbolic_range_eV": 0.0, "absorption_of_a_small_sphere_in_water_um2_per_um3": {"400 to 700 nm": 22, "700 to 1350 nm": 4.4}, "mean_interband_ε2_from_800_to_2500_nm": 31}, "ground_state": {"method": "r²SCAN", "program": "dft", "energy_above_hull_meV_per_atom": 0, "magnetic_order": "none"}, "notes_on_the_results": {"notes": ["The free electrons' plasma energy is 6.10 eV (6.2 across c and 5.9 along c). With the transitions between bands, the lowest plasmon lies at 5.87 eV, where the mean ε₁ rises through zero and ε₂, with the free electrons' part, is 1.9. By axis, the lowest plasmons are: 5.86 eV across c and 5.87 eV along c.", "Up to 8 eV, the mean ε₂ of the transitions between bands has a local peak of 2.9 at 6.7 eV. It is already over 1 at 0.3 eV, the lowest energy that is looked at, so no onset is given. A clear window, in which it stays under 1 just above the plasmon, is looked for only where the plasmon lies under 5 eV.", "The absorption of a small sphere of it in water has no strong, clear peak between 0.5 and 5 eV, but rises to 135 μm² per μm³ by 5 eV. The sphere's plasmon needs ε₁ near −3.5 and a small ε₂."]}, "run_times": {"this_property": ["r²SCAN single point with independent-particle optics (8 atoms, 576 k-points, 84 bands, k·p interpolation between the k-points): 86 s on 4 vCPUs (Intel Xeon)."]}}